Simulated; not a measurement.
{"formula": "LaV3O9", "space_group": "P2_1/m", "property": "point defect", "of": {"defect": "V on La's site"}, "method": {"name": "HSE06 supercell at one k-point, with the atoms held where r²SCAN left them after a search in PBEsol, and corrected for its size", "program": "VASP 6.6.1, with our DFT code for the band gap and the permittivities, and pydefect 0.10.1 for the correction", "known_error": "This sort of defect wasn't checked systematically, but donors' levels deeper than 0.1 eV were 0.3 eV from measured ones on average, and anion vacancies' 0.5 eV."}, "notes": ["Charges from +2 to −2 were calculated, in a supercell of 78 atoms whose images lie 9.5 Å apart. There, at one mean-value k-point, away from Γ, VASP relaxed 24 defect structures with PBEsol, and then, with r²SCAN, the best at each charge that the defect held. A relaxation stops, often at its first step in the second functional, once it is predicted to gain under 4 meV more in the first or 8 meV in the second, and that gain is counted. One that runs out of steps may have up to 50 meV left. The size correction (after Kumagai and Oba) uses a static permittivity of 10 to 20 by axis.", "Where V has a partly filled d or f shell, its levels are less sure, since its structures and spins are r²SCAN's, and a hybrid too can misplace such a shell.", "The remaining notes are on the crystal's structure and ground state.", "In our tests on thirteen oxides of pentavalent V, the gap in r²SCAN was from 13% narrower than the measured one to 30% wider, and more often wider."], "caution": "Some of these results are doubtful; see the notes after them.", "values": {"host_band_gap_eV": 4.2, "transition_levels": [{"charges": "+2/+1", "above_valence_band_eV": 1.67, "below_conduction_band_eV": 2.53}, {"charges": "+1/0", "above_valence_band_eV": 2.3, "below_conduction_band_eV": 1.9}, {"charges": "0/-1", "above_valence_band_eV": 2.4, "below_conduction_band_eV": 1.8}]}, "structure": {"cell": {"a": 4.974, "b": 9.489, "c": 7.44, "beta": 100.25}, "sites": [["La", "2e", 0.0784, 0.25, 0.0009], ["V", "2e", 0.7358, 0.25, 0.3487], ["V", "4f", 0.4441, 0.5725, 0.3011], ["O", "2e", 0.0654, 0.25, 0.3532], ["O", "2e", 0.6141, 0.25, 0.125], ["O", "2e", 0.7165, 0.25, 0.723], ["O", "4f", 0.2227, 0.0089, 0.1442], ["O", "4f", 0.2817, 0.1096, 0.7815], ["O", "4f", 0.3883, 0.5926, 0.5598]], "relaxed_in": "r²SCAN", "starting_structure": "a calculated one from the Materials Project"}, "ground_state": {"method": "r²SCAN", "program": "our DFT code", "energy_above_hull_meV_per_atom": 14, "magnetic_order": "none"}, "notes_on_the_results": {"notes": ["VASP then ran HSE06 on five of the defect's structures and on the perfect cell, with the atoms held. Those are the states that were stable in r²SCAN or might become so, and the hybrid hasn't tested any other charge. The valence-band top is the perfect cell's highest level, moved by r²SCAN's step from its k-point to the true top, and the gap of 4.2 eV is HSE06's by our DFT code.", "As the Fermi level rises through the gap, the defect's charge goes from +2 to +1, then 0, then −1. (+2/+1) lies 1.67 eV above the valence-band top and 2.53 eV below the conduction-band bottom. (+1/0) lies 2.30 eV above the valence-band top and 1.90 eV below the conduction-band bottom. (0/−1) lies 2.40 eV above the valence-band top and 1.80 eV below the conduction-band bottom.", "Counting from the valence-band top, the study from r²SCAN's energies, in the same gap, has (+2/+1) at 1.78 eV; (+1/−1) at 2.76 eV.", "At a charge of +2, it has 6 O at 1.64 to 2.97 Å, where La had 10 O at 2.46 to 2.98 Å (of which 4 O are now 3.26 to 4.02 Å away), and lies 1.1 Å off the site, and 2 O atoms have moved 2.3 Å towards the defect's site. At a charge of +1, with one unpaired electron and 69% of the atoms' spin on two V, it has 6 O at 1.66 to 3.06 Å, where La had 10 O at 2.46 to 2.98 Å (of which 4 O are now 3.29 to 4.05 Å away), and lies 1.2 Å off the site, and 2 O atoms have moved 2.2 to 2.3 Å towards the defect's site. At a charge of 0, with two unpaired electrons and 78% of the atoms' spin on two V, it has 6 O at 1.69 to 3.03 Å, where La had 10 O at 2.46 to 2.98 Å (of which 4 O are now 3.23 to 4.07 Å away), and lies 1.1 Å off the site, and 2 O atoms have moved 2.3 Å towards the defect's site. At a charge of −1, with three unpaired electrons and 79% of the atoms' spin on three V, it has 6 O at 1.65 to 3.09 Å, where La had 10 O at 2.46 to 2.98 Å (of which 4 O are now 3.27 to 4.10 Å away), and lies 1.2 Å off the site, and 2 O atoms have moved 2.2 to 2.3 Å towards the defect's site.", "At a charge of 0, HSE06 leaves a force of 2.8 eV/Å, net of any in the perfect cell, on an atom, so that state might gain up to some tenths of an eV by relaxing.", "Places off the site weren't searched at a charge of +2, and so small an ion may lie lower at one. Only the nearest neighbours are listed, so longer bonds may be left out.", "The charge 0 is stable by only 0.05 eV, which is within this method's error, so it may not be stable at all. In such a compound of V, HSE06's gap may be too wide as well as too narrow, and the levels' depths err with it."]}, "run_times": {"this_property": ["Our DFT code, r²SCAN single point (26 atoms, 24 k-points): 10 s on 4 vCPUs (AMD EPYC).", "Our DFT code, HSE06 single point with band energies (26 atoms, 24 k-points, bands at 3 k-points): 2.2 min on 16 vCPUs (AMD EPYC).", "Our DFT code, r²SCAN single point with band energies (26 atoms, 63 k-points, bands at 4 k-points): 9 s on 16 vCPUs (AMD EPYC).", "Our DFT code, r²SCAN DFPT Γ-point phonons, permittivity and Born charges with their ground state (26 atoms, 48 k-points, further k-points of its own for the field's response): 98 s on 16 vCPUs (AMD EPYC).", "pydefect, finite-size charge corrections, 26 runs: 2 to 4 s each on 4 vCPUs (AMD EPYC), summing to 71 s.", "Its runs, timed or not, include those on the perfect crystal, and the semilocal search for the defect's structures."]}}